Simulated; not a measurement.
{"formula": "SrTi2Ir2", "space_group": "I4/mmm", "property": "plasma frequency and Fermi velocity", "method": {"name": "r²SCAN", "program": "The DFT code and BoltzTraP2 26.3.1", "known_error": "In our tests on 28 metals, its plasma frequencies missed the measured ones by 13% in the median and were mostly too high, most of all in the magnets Fe and FeSn, at 1.7 and 2.6 times the measured."}, "notes": ["BoltzTraP2 interpolated the bands from 3344 irreducible k-points. The sums over the Fermi surface are at 300 K, without spin–orbit coupling. The plasma frequency is Drude's, unscreened. All electrons are taken to have one mean free path λ, which isn't calculated. Correlations that make electrons heavier are left out."], "structure": {"cell": {"a": 4.284, "c": 10.995}, "sites": [["Sr", "2a", 0, 0, 0], ["Ti", "4d", 0, 0.5, 0.25], ["Ir", "4e", 0, 0, 0.377]], "relaxed_in": "r²SCAN", "starting_structure": "a calculated one from the Alexandria database"}, "values": {"plasma_frequency_eV": 2.8, "rms_fermi_velocity_1e5_m_per_s": 2.63, "resistivity_times_mean_free_path_1e-16_ohm_m2": 19.5, "lowest_plasma_frequency_eV": 2.75, "highest_plasma_frequency_eV": 2.91, "resistivity_times_mean_free_path_along_best_axis_1e-16_ohm_m2": 17.4, "resistivity_times_mean_free_path_along_worst_axis_1e-16_ohm_m2": 20.8}, "ground_state": {"method": "r²SCAN", "program": "dft", "energy_above_hull_meV_per_atom": 39, "magnetic_order": "none"}, "notes_on_the_results": {"notes": ["The plasma frequency is 2.75 eV in the ab plane and 2.91 along c, with a root mean square of 2.80. On their own k-mesh, these sums have 0.88 states per eV and atom at the Fermi level.", "The resistivity times λ is 20.8 × 10⁻¹⁶ Ω m² in the ab plane and 17.4 along c, with a harmonic mean of 19.5."]}, "run_times": {"this_property": ["r²SCAN single point with band energies, 6 runs (5 atoms, 512 k-points): from 13 s (bands at 89 k-points) to 21 s (bands at 320 k-points) on 4 vCPUs (AMD EPYC), summing to 1.9 min.", "r²SCAN single point with band energies, 4 runs (5 atoms, 512 k-points): from 8 s (bands at 444 k-points) to 15 s (bands at 1,672 k-points) on 16 vCPUs (AMD EPYC), summing to 47 s.", "BoltzTraP2, band interpolation and Boltzmann transport, 4 runs (5 atoms, 4 bands): from 4 s (89 irreducible k-points) to 14 s (1,224 irreducible k-points) on 4 vCPUs (AMD EPYC), summing to 29 s.", "BoltzTraP2, band interpolation and Boltzmann transport (5 atoms, 4 bands, 3,344 irreducible k-points): 54 s on 32 vCPUs (Intel Xeon).", "Together these used 51 vCPU-minutes."]}}